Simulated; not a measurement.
{"fragment": "CF3", "formula": "CF3", "face": "Co(0001)", "about": "Part of a network of reactions for the thermal atomic layer deposition of Co on itself. The slab was cut from the crystal at rev-vdW-DF2's lattice (a = 2.478, c = 4.003 Å), and is 6.0 Å thick, with its lowest 50% of atoms held. It's a magnet in rev-vdW-DF2, with up to 1.7 μB on an atom, and the learned potentials that proposed its structures take no spin. In rev-vdW-DF2's tests of this slab with Cl, CO and an adatom, a finer k-mesh than the energies' moved an energy of adsorption by up to 0.02 eV (1.2%), a wider cell (where the site was the same) by 0.01 eV (0.7%), and more held layers by 0.02 eV (0.9%), where the percentages are of those energies' mean size. r²SCAN+rVV10 makes the clean slab a stronger magnet than rev-vdW-DF2 does (1.80 μB an atom against 1.67), and can stand apart on it: counted from CH₄ and H₂, it puts a C atom 0.67 eV higher, against at most 0.13 on the pure metals without spin.", "method": "Plane-wave PAW DFT. rev-vdW-DF2 made the structures and vibrations, from starts that learned potentials proposed, and r²SCAN+rVV10, optB88-vdW and RPBE are single points on those structures. optB88-vdW is close kin to rev-vdW-DF2, so their agreement shows little, and RPBE has no dispersion, so it binds large fragments too weakly. A star marks what is adsorbed. Each fragment is alone in its cell on a clean face, where a film that grows is crowded and rough. Energies are electronic, with no zero-point energy unless they say so. The slab is Co64, with its lowest 32 atoms held, in a cell of 0.85 nm² by 22.5 Å, with a dipole correction. Its k-mesh is 2×2 shifted for structures and 3×3 shifted for energies, which are extrapolated from a Gaussian smearing of 0.2 eV. Each energy had a search for lower electronic states. rev-vdW-DF2's also tested for a magnet, and the other methods have spin only where it found one. Free molecules and solids were relaxed in rev-vdW-DF2 too, in cells and meshes of their own, and each method has one cutoff for them and the slab. Atoms count as bonded within 1.22 times the sum of their covalent radii plus 0.1 Å, and hollows of different stacking aren't told apart. Wavenumbers are with the slab held still, so by the reduced mass the stretch of a bond to one of its atoms is too low, by up to about half where that atom is much the lighter.", "search": "The learned potential PET-MAD relaxed 112 starts, which were made by docking it at random sites. It then tried 64 changes to the lowest. Another learned potential relaxed 144 more starts. DFT relaxed 4 of the proposed structures.", "known_errors": ["Against 9 binding energies of H, O and small molecules on Ru, Rh and Ir, derived from measurements, the mean absolute error was 0.33 eV (29% of the mean size) in rev-vdW-DF2, 0.49 (43%) in r²SCAN+rVV10, 0.33 (29%) in optB88-vdW and 0.29 (25%) in RPBE. In rev-vdW-DF2, all of them were too strong. RPBE's error is mostly that of NH₃ and two alkanes, which it binds too weakly or not at all. In rev-vdW-DF2, 7 differences between them of over 0.2 eV (0.61 on average) were 25% off, and 100% had the right sign. So rev-vdW-DF2 missed our pass mark (0.2 eV and 25%, with differences under 50% off and 85% right in sign). Trends between faces are barely tested. No measured case had a halogen, a precursor or a large ligand, or was on Mo or a compound.", "A random 75 early fragments were searched again, about three times as hard and from another seed. In rev-vdW-DF2 that found a state over 0.1 eV lower (3% of a mean formation energy) in 6 of them, by at most 0.8 eV. The larger ones among them had had about 50 to 65 starts on PET-MAD, where later ones have 112."], "first_starts_that_became_something_else_on_PET-MAD": {"CF2* + F*": 1}, "formation_energy_eV": {"reaction": "3 HF(g) + CH4(g) → CF3* + 3.5 H2(g)", "rev-vdW-DF2": 2.41, "r²SCAN+rVV10": 2.52, "optB88-vdW": 2.28, "RPBE": 3.35, "range": "1.07 eV, 41% of their mean size (0.24 eV without RPBE)", "signs": "agree"}, "in_rev-vdW-DF2": {"bonded": "C to 1 Co", "bonds_to_the_slab_Å": {"C2–Co(s)": [1.95]}, "own_bonds_Å": {"F1–C2": 1.38, "C2–F3": 1.38, "C2–F4": 1.39}, "bader_charge_e": -0.48, "bader_charges_e": {"F1": -0.64, "C2": 1.43, "F3": -0.64, "F4": -0.64}, "work_function_eV": {"clean": 5.21, "with_it": 5.7}, "d_band_centre_of_the_bonded_atoms_when_clean_eV": -1.39, "moment_of_the_cell_μB": {"clean": 106.89, "with_it": 106.35}, "largest_move_of_a_slab_atom_Å": 0.09, "wavenumbers_cm-1": "25 27 31 200 200 203 477 477 663 905 913 962", "structure_Å": "F1 0.00 0.00 2.61; C2 -1.26 0.05 2.04; F3 -1.94 -1.00 2.61; F4 -1.84 1.18 2.58; Co(s) -1.24 0.03 0.08"}, "run_times": ["a search for a fragment's poses with the learned potential PET-MAD (68 atoms): 524 s on 16 vCPUs (Intel Xeon).", "relaxations with a learned potential, and not DFT (68 atoms): 21 s on one shared H100.", "rev-vdW-DF2 relaxation of a slab, 5 runs (64 to 68 atoms): 82 to 1,050 s each on 16 vCPUs (AMD EPYC, Intel Xeon).", "rev-vdW-DF2 single point on a slab, with a search for lower electronic states, 3 runs (64 to 68 atoms): 138 to 294 s each on 16 vCPUs (Intel Xeon).", "r²SCAN+rVV10 single point on a slab, with a search for lower electronic states, 2 runs (64 to 68 atoms): 241 to 327 s each on 16 vCPUs (AMD EPYC).", "optB88-vdW single point on a slab, with a search for lower electronic states, 2 runs (64 to 68 atoms): 277 to 548 s each on 16 vCPUs (Intel Xeon).", "RPBE single point on a slab, with a search for lower electronic states, 2 runs (64 to 68 atoms): 124 to 194 s each on 16 vCPUs (AMD EPYC).", "rev-vdW-DF2 force constants of an adsorbate by finite differences in the DFT code (68 atoms): 512 s on 16 vCPUs (AMD EPYC)."]}